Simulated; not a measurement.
{"formula": "UV3O10", "space_group": "P-1", "property": "altermagnetism and spin splitting", "method": {"name": "r²SCAN+U (U = 1 eV on uranium and 1 eV on V)", "program": "dft", "known_error": "Its classing of a given order agreed with a second analysis for all 137 antiferromagnets in our tests, so it is as sure as the calculated order and structure."}, "notes": ["The values leave out spin–orbit coupling.", "The remaining notes are on the crystal's structure and ground state.", "r²SCAN+U can choose the wrong magnetic order, or give one to a crystal that really has none.", "A U can give moments to a compound with one d electron that really has none, as it does the metal SrVO₃, and VO₂, whose ions really pair.", "With a U, an order of the d orbitals can distort a crystal far more than it really does."], "values": {"is_altermagnet": false, "largest_spin_moment_within_a_sphere_μB": 0.7}, "structure": {"cell": {"a": 6.908, "b": 6.949, "c": 8.864, "alpha": 67.01, "beta": 79.17, "gamma": 60.44}, "sites": [["U", "2i", 0.2491, 0.3811, 0.2495], ["V", "2i", 0.2419, 0.1099, 0.8069], ["V", "2i", 0.2531, 0.6631, 0.6957], ["V", "2i", 0.2537, 0.8789, 0.2571], ["O", "2i", 0.0368, 0.1905, 0.2484], ["O", "2i", 0.0436, 0.7959, 0.2387], ["O", "2i", 0.1728, 0.4071, 0.755], ["O", "2i", 0.2413, 0.7628, 0.4929], ["O", "2i", 0.242, 0.2756, 0.4668], ["O", "2i", 0.2568, 0.9974, 0.0057], ["O", "2i", 0.2576, 0.4854, 0.0326], ["O", "2i", 0.3311, 0.8405, 0.7431], ["O", "2i", 0.4558, 0.9708, 0.2484], ["O", "2i", 0.4622, 0.5676, 0.2594]], "relaxed_in": "r²SCAN+U (U = 1 eV on uranium and 1 eV on V)", "starting_structure": "a calculated one from the Materials Project"}, "ground_state": {"method": "r²SCAN+U", "program": "dft", "energy_above_hull_meV_per_atom": 0, "magnetic_order": "antiferromagnetic"}, "notes_on_the_results": {"notes": ["In the calculated order, spins are opposed in all of the V3–V3 pairs at 5.28 Å and in all at 5.39 Å. An element's sites are numbered as they come in the structure. The real crystal's pattern can be another.", "It isn't an altermagnet, since a translation takes one spin's atoms to the other's, which makes the two spins' bands the same at every k-point. None of the orders that were searched is one.", "The remaining notes are on the crystal's structure and ground state.", "The crystal's relaxation began in space group Fddd with 28 atoms in the primitive cell, and didn't keep that symmetry."]}}